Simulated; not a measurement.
{"formula": "NH4BePO4", "space_group": "Pna2_1", "property": "piezoelectric response", "method": {"name": "r²SCAN, from the Berry phases and stresses of strained cells, the Born charges and the vibrations at Γ, at 0 K", "program": "dft", "known_error": "In our tests of r²SCAN on three crystals like wurtzite, d₃₃ was 2 to 20% from the measured one, and a soft crystal's coefficients, or those whose electrons' and atoms' parts largely cancel, can be much further off."}, "notes": ["The H nuclei's zero-point motion is left out, and can change the response greatly where a hydrogen bond is short or a group of atoms turns easily.", "The coefficients are the independent ones of one domain, in Voigt's notation, with x along a and y in the plane of a and b. e is for a held strain, and d for a free crystal. Both change sign in the inverted crystal.", "The remaining notes are on the crystal's structure and ground state.", "The gap in r²SCAN is typically 20 to 30% too narrow, by our tests."], "caution": "Some of these results are doubtful; see the notes after them.", "values": {"largest_longitudinal_e_C_per_m2": 0.3, "largest_longitudinal_d_pC_per_N": 2.4, "largest_shear_d_pC_per_N": null, "size_of_hydrostatic_d_pC_per_N": 3.0, "largest_longitudinal_g_mV_m_per_N": 42.4, "largest_thickness_coupling_k2_percent": 1.2, "largest_shear_thickness_coupling_k2_percent": 1.2, "largest_clamped_film_e31f_C_per_m2": 0.34, "largest_harvesting_figure_GPa": 2.1, "e_C_per_m2": {"e15": 0.15, "e24": 0.2, "e31": 0.19, "e32": 0.35, "e33": 0.06}, "d_pC_per_N": null, "elastic_constants_GPa": {"C11": 93.8, "C12": 53.1, "C13": 55.1, "C22": 119, "C23": 27.6, "C33": 133, "C44": 56.0, "C55": 28.8, "C66": 56.8}}, "structure": {"cell": {"a": 8.721, "b": 8.588, "c": 4.936}, "sites": [["N", "4a", 0.0039, 0.1946, 0], ["H", "4a", 0.0068, 0.2938, 0.1146], ["H", "4a", 0.01, 0.2251, 0.8001], ["H", "4a", 0.0976, 0.8627, 0.5436], ["H", "4a", 0.0993, 0.1295, 0.0539], ["Be", "4a", 0.1748, 0.4072, 0.4858], ["P", "4a", 0.1841, 0.5855, 0.9862], ["O", "4a", 0.0104, 0.6076, 0.9929], ["O", "4a", 0.2328, 0.455, 0.1833], ["O", "4a", 0.2357, 0.5383, 0.6986], ["O", "4a", 0.2385, 0.2373, 0.5673]], "relaxed_in": "r²SCAN", "starting_structure": "a calculated one from the Materials Project"}, "ground_state": {"method": "r²SCAN", "program": "dft", "energy_above_hull_meV_per_atom": 0, "magnetic_order": "none"}, "notes_on_the_results": {"notes": ["Strain coefficients, for a free crystal, as calculated but too unsure to count: d₁₅ = 5.2, d₂₄ = 3.5, d₃₁ = 0.6, d₃₂ = 2.8 and d₃₃ = −0.4 pC/N.", "The longitudinal e is largest in size along (x, y, z) = (0.00, 0.80, 0.60), at +0.30 C/m². Of that, −0.15 comes from the electrons with the atoms held, and +0.45 from the atoms' shifts.", "A plate's most nearly longitudinal thickness vibration has a coupling k² of up to 1.2%, with the plate's normal along (x, y, z) = (0.00, 0.82, 0.58). Along it, the static permittivity with the cell held is 6.2, and the stiffness against stretching is 130 GPa. A shear thickness vibration's k² is up to 1.2%, with the normal along b. Its motion is along (x, y, z) = (0.00, 0.00, 1.00), with an e of 0.20 C/m² in size and a stiffness at zero field of 56.0 GPa. The static permittivity along that normal is 6.2.", "In a film that its substrate holds in the plane, the transverse coefficient e₃₁,f, which is the charge on its faces for a stretch in the plane, is up to 0.34 C/m² in size, with the film's normal along c. With that normal, e₃₁,f is +0.34 C/m² for a stretch along (x, y, z) = (0.00, 1.00, 0.00), against +0.16 for one across that. Of the +0.34, −0.17 comes from the electrons with the atoms held, and +0.51 from the atoms' shifts, to which the vibration at 185 cm⁻¹ (59% N, 25% H and 13% O, by kinetic energy) gives +0.29. The harvesting figure e₃₁,f²/ε is up to 2.1 GPa, with the normal along c, where the film's relative permittivity is 6.2.", "The strain coefficients d are too unsure to count one by one, since together they would change by more than a quarter with C₁₁, C₂₂, … C₆₆ each 1 GPa stiffer and the vibrations stiffer by their likely error. Most of that change comes from the vibrations, the lowest of which is at 52 cm⁻¹. So stiffened, the largest shear coefficient would be 3.4 pC/N. The largest longitudinal d is less sensitive, and is 2.4 pC/N in size, with the field along (x, y, z) = (0.00, 0.83, 0.56). A plate's largest voltage coefficient g is less sensitive, and is 42.4 mV m/N in size, with the field along (x, y, z) = (0.00, 0.83, 0.56). The hydrostatic coefficient, which is the polarisation that an equal pressure on all sides gives, is less sensitive, and is 3.0 pC/N in size. For a field along the polar axis, in whichever sense gives the larger result, the least of the three principal strain coefficients is −0.4 pC/N. That is no further from zero than its error of 0.8 pC/N, so its sign isn't settled.", "Those oversensitive figures came out as follows: the largest shear coefficient 5.2 pC/N."]}, "run_times": {"this_property": ["r²SCAN DFPT Γ-point phonons, permittivity and Born charges with their ground state (44 atoms, 24 k-points, further k-points of its own for the field's response): 90 s on 16 vCPUs (AMD EPYC).", "r²SCAN single point with Berry-phase polarisation (44 atoms, 45 k-points): 17 s on 4 vCPUs (AMD EPYC).", "r²SCAN single point with Berry-phase polarisation, 6 runs (44 atoms, 45 k-points): 8 to 25 s each on 16 vCPUs, summing to 71 s.", "Together these used 44 vCPU-minutes."]}}